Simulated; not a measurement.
{"property": "formation energy and charge levels of a defect in a 2D semiconductor or insulator", "host": "monolayer MoSSe (Janus 2H)", "formula": "MoSSe", "defect": "an interstitial of S inside the layer", "symbol": "S_i", "series": ["Interstitials in monolayer MoSSe, with what is put in changing", "Monolayers with S as an interstitial, with the host changing"], "method": "Plane-wave PAW DFT in our DFT code, on a free-standing monolayer that repeats only in its plane, with no symmetry and no vibrations. r²SCAN+rVV10 made 100 rough relaxations in a cell of 48 sites at one k-point, from different sites, remade bonds, random moves and net spins, and from the lowest neutral shapes among 120 relaxations in the learned potential PET-MAD and in another. r²SCAN+rVV10 relaxed the lowest few at each charge in the main cell of 108 sites at Γ, and HSE06, which has no dispersion here, relaxed the lowest few of those, and each charge's shape at the next. r²SCAN+rVV10 also tried HSE06's lowest. rev-vdW-DF2 relaxed only r²SCAN+rVV10's lowest, or failing that HSE06's. Each of these three functionals has its own lattice, which is held. Forces were brought under 0.025 eV/Å. The charges from −2 to +2 were tried. The screened hybrid is a single point on HSE06's structure. It is r²SCAN with a share of exact exchange that follows the sheet's calculated screening, from 6% at short range to 100% at long range. Spin–orbit coupling is only in the values that name it, which are single points with any moment along the normal. Each listed charge's lowest state in the main cell was tested by our DFT code's search for lower electronic states. A charged cell is corrected to a lone defect by our own form of the dielectric-slab correction (after Komsa and others, Phys. Rev. X 4, 031044), with r²SCAN+rVV10's static polarisabilities and the far atoms' potentials.", "lab_check_and_known_error": "This kind missed its lab check for levels, sites and ionisation energies, and passed it for the type of doping. The levels were measured by tunnelling in Mo and W dichalcogenides on substrates, while these sheets are free, and are themselves uncertain by 0.1 to 0.35 eV. With spin–orbit shifts added, HSE06's one-electron levels missed 21 measured depths by 0.30 eV on average (14% of the gap, against a mark of 10%), mostly by being shallower, and ordered 87% of clearly different pairs rightly. Its charge transition levels missed 12 by 0.29 eV (15%), the screened hybrid's by 0.27 (14%), and both ordered only 55% rightly. HSE06 had the measured type of doping in 24 of 26 cases, and the site, shape or spin in 10 of 14, some of them measured on thicker crystals, and two hosts' ionisation energies missed by 3% on average. Before doubtful measurements were set aside those were 25 of 29, 10 of 15 and, for three hosts, 6%. No formation energy was checked against a measurement. In r²SCAN+rVV10, and mostly in Mo and W dichalcogenides, a cell about twice as large moved formation energies and levels by 0.02 eV on average (under 1% of the mean energy or gap), though a shallow carrier's can move by 0.2. In that functional VASP repeated 49 formation energies to 0.02 eV on average (0.7% of their mean size), and 99 levels to under 0.01 eV (0.3% of the gap). In 59 cases from across this kind, a search with three times the starts found an HSE06 state that was over 0.1 eV lower (4% of a typical gap) at 10 of 195 charges, by up to 0.85 eV, though at none in a Mo or W dichalcogenide.", "definitions": "A defect counts as named while its guests stay near their sites and no other atom leaves its own by most of a bond. Other defects of the same atoms, such as swaps, weren't searched in full. Charge transition levels are thermodynamic, between the lowest shapes and spins found at each charge, and include the weakly screened energy of charging a sheet in vacuum. Of the band gaps, only the screened hybrid's and G₀W₀'s have that energy too, so a level just beyond another method's edge (a negative depth) can be inside a free sheet's gap. The screened hybrid's depths can be a few tenths of an eV too large, as its gap is mostly wider than G₀W₀'s and lacks spin–orbit coupling. A substrate or a dielectric would narrow the gap, and make donors and acceptors shallower. A carrier spreads over the cell if its mean weight on the outer half of the atoms is over 60% of that on all. A charge that is only such a carrier isn't counted, and a method that doesn't hold a charge has no value for its levels. A defect that is positive at mid-gap acts as a donor, and one that is negative as an acceptor, while a neutral one may still be a deep trap. There two charges are given where a level lies within 0.1 eV, and a neutral defect's spread carrier counts as given up. The screening length is 2π times the in-plane polarisability. One-electron levels are Kohn–Sham eigenvalues above that method's valence band, aligned by the far atoms with no charge correction. They're among the ten bands on either side of the last filled one, less those that spread over the cell. Without spin or spin–orbit coupling each holds two electrons. HSE06's solid reservoirs have r²SCAN+rVV10's cells, which are scaled to its own minimum unless they hold layers, chains or molecules. In a limit that is rich in one of the host's elements, the monolayer sets the other's, and no further compound is considered. A method in which the monolayer is unstable against its elements has no such limits. Heights count from the bent sheet, and nearest atoms are in Å from the defect's middle, with z along the normal. Moments are Hirshfeld's. A small v is a vacancy.", "notes": ["In HSE06 and r²SCAN+rVV10 neutral S_i is metastable, since the same atoms are lower as another defect, which is described at the end. No barrier between them was calculated, and no other neutral value is of that form.", "In HSE06 the level to the charge -2 lies well inside the conduction band, and isn't listed.", "In the screened hybrid the charge +2 is stable over less than 0.15 eV, which is within the method's error.", "In the screened hybrid the charge -1 is stable over less than 0.15 eV, which is within the method's error."], "host_values": {"vacuum": "Energies count from the mean of the two faces' vacuum levels. In HSE06 that of the S face, at positive z, lies 0.78 eV above the Se face's.", "lattice_constants_Å": {"HSE06": [3.215], "r²SCAN+rVV10": [3.237], "rev-vdW-DF2": [3.236]}, "bonds_in_HSE06_Å": {"Mo–S": [2.4], "Mo–Se": [2.5]}, "band_gap_eV": {"HSE06": 2.1, "screened hybrid": 2.59, "r²SCAN+rVV10": 1.67, "rev-vdW-DF2": 1.61, "r²SCAN+rVV10 with spin–orbit coupling": 1.6, "G₀W₀ from r²SCAN, on HSE06's structure": 2.33}, "valence_band_from_the_vacuum_eV": {"HSE06": -6.07, "screened hybrid": -6.33, "r²SCAN+rVV10": -5.88, "rev-vdW-DF2": -5.86, "r²SCAN+rVV10 with spin–orbit coupling": -5.82}, "static_screening_length_in_r²SCAN+rVV10_Å": 46.3, "formation_energy_eV_per_formula_unit": {"HSE06": -2.58, "r²SCAN+rVV10": -2.38, "rev-vdW-DF2": -2.23}}, "formation_energy_when_neutral_eV": {"caution": "Some of these results are doubtful; see the notes after them.", "from α-S": {"HSE06": 5.18, "r²SCAN+rVV10": 4.97, "rev-vdW-DF2": 4.67}, "notes_on_the_results": {"caution": ["At the charge 0 the same atoms were 4.5 eV lower as another defect, in HSE06, which isn't counted."]}}, "energy_released_as_the_free_neutral_atom_joins_the_sheet_eV": {"HSE06": -2.35, "r²SCAN+rVV10": -1.9, "rev-vdW-DF2": -1.52}, "charge_with_the_Fermi_level_at_mid_gap": {"HSE06": "0", "screened hybrid": "0", "r²SCAN+rVV10": "0", "rev-vdW-DF2": "0"}, "charges_stable_within_the_gap": {"HSE06": [1, 0], "screened hybrid": [2, 1, 0, -1]}, "charge_transition_levels": [{"transition": "(+2/+1)", "caution": "Some of these results are doubtful; see the notes after them.", "from_the_vacuum_eV": {"HSE06": -6.17, "screened hybrid": -6.21, "r²SCAN+rVV10": -6.25, "rev-vdW-DF2": -6.25, "r²SCAN+rVV10 with spin–orbit coupling": -6.25}, "above_the_valence_band_eV": {"HSE06": -0.11, "screened hybrid": 0.12, "r²SCAN+rVV10": -0.37, "rev-vdW-DF2": -0.39, "r²SCAN+rVV10 with spin–orbit coupling": -0.43}, "below_the_conduction_band_eV": {"HSE06": 2.21, "screened hybrid": 2.47, "r²SCAN+rVV10": 2.04, "rev-vdW-DF2": 2.0, "r²SCAN+rVV10 with spin–orbit coupling": 2.03}, "notes_on_the_results": {"caution": ["At the charge +2 the same atoms were 1.9 eV lower as another defect, in r²SCAN+rVV10's rough search, which isn't counted. At the charge +1 the same atoms were 2.2 eV lower as another defect, in r²SCAN+rVV10's rough search, which isn't counted."]}}, {"transition": "(+1/0)", "caution": "Some of these results are doubtful; see the notes after them.", "from_the_vacuum_eV": {"HSE06": -5.5, "screened hybrid": -5.49, "r²SCAN+rVV10": -5.54, "rev-vdW-DF2": -5.64, "r²SCAN+rVV10 with spin–orbit coupling": -5.54}, "above_the_valence_band_eV": {"HSE06": 0.57, "screened hybrid": 0.84, "r²SCAN+rVV10": 0.34, "rev-vdW-DF2": 0.22, "r²SCAN+rVV10 with spin–orbit coupling": 0.28}, "below_the_conduction_band_eV": {"HSE06": 1.54, "screened hybrid": 1.75, "r²SCAN+rVV10": 1.33, "rev-vdW-DF2": 1.39, "r²SCAN+rVV10 with spin–orbit coupling": 1.32}, "notes_on_the_results": {"caution": ["At the charge +1 the same atoms were 2.2 eV lower as another defect, in r²SCAN+rVV10's rough search, which isn't counted. At the charge 0 the same atoms were 4.5 eV lower as another defect, in HSE06, which isn't counted."]}}, {"transition": "(0/-1)", "caution": "Some of these results are doubtful; see the notes after them.", "from_the_vacuum_eV": {"HSE06": -3.86, "screened hybrid": -3.85, "r²SCAN+rVV10": -3.91, "rev-vdW-DF2": -3.95, "r²SCAN+rVV10 with spin–orbit coupling": -3.91}, "above_the_valence_band_eV": {"HSE06": 2.21, "screened hybrid": 2.49, "r²SCAN+rVV10": 1.97, "rev-vdW-DF2": 1.92, "r²SCAN+rVV10 with spin–orbit coupling": 1.9}, "below_the_conduction_band_eV": {"HSE06": -0.1, "screened hybrid": 0.11, "r²SCAN+rVV10": -0.3, "rev-vdW-DF2": -0.3, "r²SCAN+rVV10 with spin–orbit coupling": -0.31}, "notes_on_the_results": {"caution": ["At the charge 0 the same atoms were 4.5 eV lower as another defect, in HSE06, which isn't counted. At the charge -1 the same atoms were 2.7 eV lower as another defect, in r²SCAN+rVV10's rough search, which isn't counted."]}}], "agreement_of_the_methods": "HSE06, r²SCAN+rVV10 and rev-vdW-DF2 agree on the sign of the formation energy from the elements, and span 0.51 eV, or 10% of the largest. HSE06, screened hybrid, r²SCAN+rVV10 and rev-vdW-DF2 agree on its charge at mid-gap. From the vacuum, the 4 functionals' (+2/+1) levels span 0.08 eV, or 4% of HSE06's gap. From the vacuum, the 4 functionals' (+1/0) levels span 0.15 eV, or 7% of HSE06's gap. From the vacuum, the 4 functionals' (0/-1) levels span 0.10 eV, or 5% of HSE06's gap.", "states": [{"charge": 2, "method": "HSE06", "net_spin_μB": 0, "structure": "One S lies 0.22 Å from the sheet's middle plane, in a hollow, with 3 Mo at 2.19 Å, 3 S at 2.45 Å and 3 Se at 2.62 Å.", "Bader_charges_e": ["S -0.37"], "one_electron_levels_in_the_gap_eV": {"HSE06": ["1.42: empty, 62% on S, 22% on Se, 17% on Mo", "1.90: empty, 61% on Mo, 22% on Se, 18% on S", "1.98 (×2): empty, 71% on Mo, 16% on Se, 13% on S"], "r²SCAN+rVV10 with spin–orbit coupling": ["0.87 (×2): empty", "1.37 (×2): empty", "1.45 (×4): empty", "1.59 (×2): empty"]}, "charge_correction_eV": 2.99, "nearest_atoms": ["S 0.00 0.00 0.29", "Mo 0.00 2.18 0.18", "Mo 1.89 -1.09 0.18", "Mo -1.89 -1.09 0.18", "S 1.73 1.00 1.71", "S 0.00 -2.00 1.71", "S -1.73 1.00 1.71", "Se 1.67 0.96 -1.49", "Se 0.00 -1.93 -1.49", "Se -1.67 0.96 -1.49", "Mo 3.29 1.90 0.15", "Mo -3.29 1.90 0.15", "Mo 0.00 -3.80 0.15"]}, {"charge": 1, "method": "HSE06", "net_spin_μB": 1, "structure": "One S lies 0.67 Å from the sheet's middle plane, in a hollow, with 3 Mo at 2.22 Å and 3 S at 2.40 Å. The sheet bends by 0.2 Å across the cell.", "largest_moments_μB": ["S 0.31", "S 0.15", "S 0.15", "S 0.15"], "Bader_charges_e": ["S -0.43"], "one_electron_levels_in_the_gap_eV": {"HSE06": ["0.35: up, filled, 64% on S, 26% on Mo, 11% on Se", "2.06: up, empty, 61% on Mo, 22% on Se, 17% on S", "1.58: down, empty, 63% on S, 24% on Mo, 13% on Se", "2.07: down, empty, 61% on Mo, 22% on Se, 17% on S"], "r²SCAN+rVV10 with spin–orbit coupling": ["0.30: filled", "1.04: empty", "1.55 (×3): empty"]}, "charge_correction_eV": 0.76, "nearest_atoms": ["S 0.00 0.00 0.86", "Mo 0.00 2.17 0.36", "Mo 1.88 -1.08 0.36", "Mo -1.88 -1.08 0.36", "S 1.88 1.09 1.88", "S 0.00 -2.18 1.88", "S -1.88 1.09 1.88", "Se 1.61 0.93 -1.29", "Se 0.00 -1.86 -1.29", "Se -1.61 0.93 -1.29"]}, {"charge": 0, "method": "HSE06", "net_spin_μB": 0, "structure": "One S lies 1.10 Å from the sheet's middle plane, in a hollow, with 3 Mo at 2.29 Å and 3 S at 2.37 Å. The sheet bends by 0.3 Å across the cell.", "Bader_charges_e": ["S -0.46"], "one_electron_levels_in_the_gap_eV": {"HSE06": ["0.00 (×2): filled, 48% on Mo, 32% on S, 19% on Se", "0.35: filled, 56% on S, 36% on Mo, 8% on Se"], "r²SCAN+rVV10 with spin–orbit coupling": ["0.00 (×2): filled", "0.05 (×2): filled", "0.31 (×2): filled"]}, "nearest_atoms": ["S 0.00 0.00 1.39", "Mo 0.00 2.13 0.54", "Mo -1.85 -1.07 0.54", "Mo 1.85 -1.07 0.54", "S 0.00 -2.30 1.95", "S -1.99 1.15 1.96", "S 1.99 1.15 1.96", "Se 1.57 0.91 -1.13", "Se -1.57 0.91 -1.13", "Se 0.00 -1.82 -1.13"]}, {"charge": -1, "method": "HSE06", "net_spin_μB": 1, "structure": "One S lies 1.12 Å from the sheet's middle plane, in a hollow, with 3 Mo at 2.29 (×2) and 2.31 Å and 3 S at 2.37 (×2) and 2.39 Å. The sheet bends by 0.3 Å across the cell.", "largest_moments_μB": ["Mo 0.62", "Mo 0.24"], "Bader_charges_e": ["S -0.47"], "one_electron_levels_in_the_gap_eV": {"HSE06": ["0.06: up, filled, 48% on Mo, 32% on S, 19% on Se", "0.13: up, filled, 49% on Mo, 31% on S, 20% on Se", "0.39: up, filled, 56% on S, 36% on Mo, 8% on Se", "1.36: up, filled, 67% on Mo, 17% on Se, 15% on S", "0.08: down, filled, 54% on Mo, 27% on S, 18% on Se", "0.12: down, filled, 57% on Mo, 26% on S, 17% on Se", "0.18: down, filled, 51% on Mo, 31% on S, 18% on Se", "0.48: down, filled, 48% on S, 43% on Mo, 9% on Se"], "r²SCAN+rVV10 with spin–orbit coupling": ["0.06: filled", "0.09: filled", "0.13: filled", "0.16: filled", "0.33: filled", "0.39: filled", "1.43: filled"]}, "charge_correction_eV": 0.72, "nearest_atoms": ["S 0.00 0.00 1.41", "Mo -1.88 -1.00 0.55", "Mo 1.86 -1.05 0.55", "Mo 0.02 2.15 0.56", "S 0.05 -2.30 1.94", "S -1.97 1.20 1.96", "S 2.00 1.17 1.96", "Se 0.00 -1.81 -1.10", "Se 1.59 0.92 -1.11", "Se -1.55 0.94 -1.13"], "next_states_found": [{"higher_by_eV": {"HSE06": 0.15}, "net_spin_μB": 1, "structure": "One Mo lies 0.39 Å along the normal and 1.18 Å sideways from a site of Mo, with 4 S at 2.31, 2.38 (×2) and 2.63 Å, 3 Se at 2.53 (×2) and 3.18 Å and 4 Mo at 2.60 (×2) and 3.59 (×2) Å. From it, that site's other neighbours are 1 S at 3.93 Å and 1 Se at 4.19 Å. One S lies 0.34 Å along the normal and 1.13 Å sideways from a site of Mo, with 1 S at 2.04 Å, 3 Mo at 2.31 and 2.38 (×2) Å and 1 Se at 2.60 Å. The sheet bends by 0.2 Å across the cell. Its moments are opposed (a broken-symmetry state), so this isn't a true gap between multiplets."}, {"higher_by_eV": {"HSE06": 0.21}, "net_spin_μB": 3, "structure": "One Mo lies 0.39 Å along the normal and 1.18 Å sideways from a site of Mo, with 4 S at 2.31, 2.38 (×2) and 2.62 Å, 3 Se at 2.53 (×2) and 3.17 Å and 4 Mo at 2.60 (×2) and 3.62 (×2) Å. From it, that site's other neighbours are 1 S at 3.93 Å and 1 Se at 4.18 Å. One S lies 0.35 Å along the normal and 1.13 Å sideways from a site of Mo, with 1 S at 2.04 Å, 3 Mo at 2.31 and 2.39 (×2) Å and 1 Se at 2.60 Å. The sheet bends by 0.2 Å across the cell."}]}], "lowest_neutral_shapes_of_the_search": [{"method": "r²SCAN+rVV10, roughly, in the small cell", "above_the_lowest_eV": 0.0, "net_spin_μB": 0, "structure": "One S lies 1.09 Å from the sheet's middle plane, in a hollow, with 3 Mo at 2.30 Å and 3 S at 2.36 Å. The sheet bends by 0.1 Å across the cell."}, {"method": "r²SCAN+rVV10, roughly, in the small cell", "above_the_lowest_eV": 0.39, "net_spin_μB": 0, "structure": "One S lies 1.13 Å from the sheet's middle plane, in a hollow, with 3 Mo at 2.30, 2.35 and 2.37 Å and 2 S at 2.32 and 2.37 Å. Of the host's atoms, these have drawn apart: Mo–S from 2.41 to 3.57 Å and Mo–S from 2.41 to 3.58 Å."}, {"method": "r²SCAN+rVV10, roughly, in the small cell", "above_the_lowest_eV": 0.71, "net_spin_μB": 0, "structure": "One Mo lies 0.06 Å along the normal and 1.38 Å sideways from a site of Mo, with 4 S at 2.42 (×3) and 2.60 Å, 4 Mo at 2.50 (×2) and 3.62 (×2) Å and 3 Se at 2.51 (×2) and 2.73 Å. From it, that site's other neighbours are 1 S at 4.02 Å and 1 Se at 4.18 Å. One S lies 0.17 Å along the normal and 1.04 Å sideways from a site of Mo, with 1 S at 2.08 Å, 3 Mo at 2.37, 2.39 and 2.42 Å and 1 Se at 2.53 Å."}, {"method": "r²SCAN+rVV10, roughly, in the small cell", "above_the_lowest_eV": 0.81, "net_spin_μB": 0, "structure": "One S lies 0.49 Å from the sheet's middle plane, in a hollow, with 3 Mo at 2.17, 2.25 and 2.34 Å and 3 Se at 2.45, 2.48 and 2.62 Å. Of the host's atoms, these have drawn together: Mo–Mo from 3.24 to 2.87 Å. Of the host's atoms, these have drawn apart: Mo–Se from 2.52 to 3.65 Å."}], "the_same_neutral_atoms_as_another_defect": {"lower_by_eV": {"HSE06": 4.45, "r²SCAN+rVV10": 4.34}, "method": "HSE06", "net_spin_μB": 0, "structure": "One Se lies 1.89 Å outwards from a site of Se, with 1 S at 2.11 Å. From it, that site's other neighbours are 3 Mo at 4.05 Å. One S lies 0.22 Å inwards from a site of Se, with 1 Se at 2.11 Å and 3 Mo at 2.38 Å."}, "run_times": ["r²SCAN+rVV10 single point in our DFT code (48 atoms): 18 s on 4 vCPUs (AMD EPYC).", "r²SCAN+rVV10 rough relaxations of the search, up to eight in turn, in our DFT code, 20 runs (49 atoms): 45 to 3,243 s each on 4 vCPUs (AMD EPYC, Intel Xeon).", "relaxations with a learned potential, and not DFT (49 atoms): 16 s on one shared H100.", "relaxations with the learned potential PET-MAD, and not DFT (49 atoms): 134 s on 16 vCPUs (AMD EPYC).", "r²SCAN+rVV10 single point in our DFT code, 7 runs (108 to 109 atoms): 31 to 108 s each on 16 vCPUs (AMD EPYC, Intel Xeon).", "r²SCAN+rVV10 relaxation in our DFT code, 16 runs (109 atoms): 39 to 951 s each on 16 vCPUs (AMD EPYC, Intel Xeon).", "HSE06 single point in our DFT code (108 atoms): 18 s on one H200.", "HSE06 relaxation in our DFT code, 14 runs (109 atoms): 11 to 30 s each on one H200.", "HSE06 relaxation in our DFT code, 3 runs (109 atoms): 265 to 1,307 s each on 16 vCPUs (Intel Xeon).", "HSE06 relaxation in our DFT code, 2 runs (109 atoms): 21 to 37 s each on one H100.", "r²SCAN+rVV10 search for a lower electronic state in our DFT code, 6 runs (109 atoms): 120 to 422 s each on 16 vCPUs (AMD EPYC, Intel Xeon).", "HSE06 search for a lower electronic state in our DFT code, 5 runs (109 atoms): 27 to 39 s each on one H200.", "screened hybrid single point in our DFT code (108 atoms): 24 s on one H200.", "screened hybrid single point with a search for a lower electronic state in our DFT code, 4 runs (109 atoms): 31 to 87 s each on one H200.", "rev-vdW-DF2 single point in our DFT code (108 atoms): 30 s on 16 vCPUs (AMD EPYC).", "rev-vdW-DF2 relaxation with a search for a lower electronic state in our DFT code, 5 runs (109 atoms): 54 to 349 s each on 16 vCPUs (AMD EPYC, Intel Xeon).", "r²SCAN+rVV10 spin–orbit single point in our DFT code (108 atoms): 14 s on one H200.", "r²SCAN+rVV10 spin–orbit single point with a search for a lower electronic state in our DFT code, 4 runs (109 atoms): 16 to 34 s each on one H200.", "HSE06 search for a lower electronic state in our DFT code, 2 runs (109 atoms): 1,158 to 2,692 s each on 32 vCPUs (AMD EPYC 9755, Intel Xeon).", "screened hybrid single point with a search for a lower electronic state in our DFT code (109 atoms): 3,779 s on 32 vCPUs (Intel Xeon).", "r²SCAN+rVV10 spin–orbit single point with a search for a lower electronic state in our DFT code (109 atoms): 221 s on 32 vCPUs (AMD EPYC)."]}